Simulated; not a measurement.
{"formula": "C7H8O", "space_group": "P2_1", "property": "relaxed structure and formation energy", "method": {"name": "r²SCAN+rVV10", "program": "dft", "known_error": "On molecular and organic crystals with hydrogen in our tests, none with a Hubbard U, it put 14 formation energies 0.1 eV per atom below their measured enthalpies, and made volumes 5% too small, on average. Its competing phases and elements may have used any of our builds. Put on one zero, their energies agreed within 0.13 meV per atom in nine of ten, but about one magnetic run in fifty ended in another state."}, "notes": ["The hull is built from a list of measured and predicted phases of these elements, in the same method. Most of those were relaxed by a learned potential and then loosely by DFT, which in a few left the potential's cell as it was.", "The formation energy leaves out zero-point energy, which matters with so much hydrogen.", "The cohesive energy is relative to free atoms, and not to free molecules.", "An organic compound can lie far above the hull and still keep, since its bonds change only over high barriers.", "The groups are judged by their atoms' distances, and leave out bonds to metals.", "A label such as C1 counts that element's sites, in the structure's order.", "The formation energy is relative to graphite, H₂ molecules and O₂ molecules.", "Our list of phases has no other structure of this formula, so none was compared.", "In a crystal of molecules, the gap in r²SCAN+rVV10 was typically 35 to 45% narrower than by G₀W₀ in our tests."], "caution": "Some of these results are doubtful; see the notes after them.", "values": {"formation_energy_eV_per_atom": -0.165, "energy_above_hull_meV_per_atom": 156, "cohesive_energy_eV_per_atom": 4.88, "band_gap_eV": 4.1, "gap_is_direct": false, "least_direct_gap_eV": 4.51, "density_g_per_cm3": 1.27, "volume_Å3_per_atom": 8.82, "magnetic_order": "none", "covalent_groups_of_non_metals_per_formula_unit": {"C7H8O": 1}, "dimensions_of_bonding": 0, "is_polar": true, "nearest_neighbours_Å": {"H–O": 0.99, "C–H": 1.08, "C–C": 1.39}, "neighbours": {"C1, C2, C3, C4 and C6": "1 H at 1.08 to 1.09 Å and 2 C at 1.39 to 1.40 Å (C–C–C 120 to 121°)", "C5": "3 C (1 at 1.39, 1 at 1.40 and 1 at 1.50 Å)", "C7": "2 H at 1.09 and 1.10 Å (108° apart), 1 O at 1.42 Å and 1 C at 1.50 Å (O–C–C 114°)", "H1, H2, H3, H4, H5, H6 and H7": "1 C at 1.08 to 1.10 Å", "H8": "1 O at 0.99 Å, facing 1 O at 1.71 Å (O–H···O 176°)", "O": "1 H at 0.99 Å and 1 C at 1.42 Å"}, "lowest_mixture_of_other_formulas": [{"formula": "CH4", "space_group": "I-43m", "share_of_atoms": 0.469, "formation_energy_eV_per_atom": -0.258, "structure_is_from": "the Materials Project"}, {"formula": "C", "share_of_atoms": 0.344}, {"formula": "H2O", "space_group": "R-3", "share_of_atoms": 0.188, "formation_energy_eV_per_atom": -1.067, "structure_is_from": "the Materials Project"}], "energy_above_that_mixture_meV_per_atom": 156}, "measured": ["Measured at 210 K: a = 5.840 Å, b = 4.871 Å, c = 10.764 Å and β = 91.66° (Nayak et al., CrystEngComm, 2010; COD 7238218). The relaxed volume is 7.8% smaller. In the measured cell, the relaxed fractional coordinates put the farthest atom 0.48 Å from its measured place.", "Measured: volume 9.56 Å³/atom (210 K, diffraction)."], "structure": {"cell": {"a": 5.534, "b": 4.714, "c": 10.824, "beta": 90.62}, "sites": [["C", "2a", 0.0553, 0, 0.1773], ["C", "2a", 0.0827, 0.7923, 0.6547], ["C", "2a", 0.0789, 0.0947, 0.2983], ["C", "2a", 0.1334, 0.6005, 0.8966], ["C", "2a", 0.2704, 0.8963, 0.7285], ["C", "2a", 0.2952, 0.7974, 0.8496], ["C", "2a", 0.4446, 0.1156, 0.6818], ["H", "2a", 0.0618, 0.8667, 0.5604], ["H", "2a", 0.1816, 0.8466, 0.1408], ["H", "2a", 0.1532, 0.5223, 0.9904], ["H", "2a", 0.2234, 0.016, 0.3571], ["H", "2a", 0.3997, 0.3221, 0.7217], ["H", "2a", 0.3721, 0.5601, 0.2869], ["H", "2a", 0.4434, 0.8747, 0.9072], ["H", "2a", 0.5088, 0.4718, 0.4868], ["O", "2a", 0.438, 0.1508, 0.5516]], "relaxed_in": "r²SCAN+rVV10", "before_relaxation": {"source": "a measured one from the Crystallography Open Database", "space_group": "P2_1", "cell": {"a": 5.84, "b": 4.871, "c": 10.764, "beta": 91.66}, "sites": [["C", "2a", 0.0275, 0, 0.1727], ["C", "2a", 0.066, 0.7898, 0.6681], ["C", "2a", 0.0707, 0.1129, 0.2859], ["C", "2a", 0.1563, 0.5457, 0.8948], ["C", "2a", 0.2598, 0.872, 0.7269], ["C", "2a", 0.3218, 0.7451, 0.8433], ["C", "2a", 0.4263, 0.0805, 0.6804], ["H", "2a", 0.0291, 0.8642, 0.5905], ["H", "2a", 0.1368, 0.8819, 0.1413], ["H", "2a", 0.183, 0.4589, 0.9709], ["H", "2a", 0.2018, 0.0613, 0.3311], ["H", "2a", 0.3658, 0.2641, 0.6915], ["H", "2a", 0.4296, 0.5666, 0.273], ["H", "2a", 0.4594, 0.7857, 0.8849], ["H", "2a", 0.4864, 0.3759, 0.4569], ["O", "2a", 0.4622, 0.0311, 0.552]]}}, "notes_on_the_results": {"notes": ["DFT reaches this structure both by itself and after a learned potential has taken the relaxation's first steps. No distortion of lower symmetry was looked for, except any that an order of spins or orbitals brings, so the crystal may be unstable against one.", "The crystal's relaxation moved far from the starting structure.", "Its volume ends 8% smaller than in the measured structure from which it began. The calculation leaves out thermal and zero-point expansion.", "The strongest bonds, judged by their lengths, form separate C₇H₈O groups, and the shortest contact between those is H–O at 1.71 Å. Between atoms other than H it is O–O at 2.70 Å.", "No moments survive from a start with parallel spins.", "The band gap is indirect, from a point near k = (0.33, 0.47, 0.45) to the zone-boundary point k = (0.5, 0, 0). The least direct gap lies at the zone-boundary point k = (0.5, 0, 0). Here k is in the reciprocal axes of the conventional cell."]}, "run_times": {"relaxation_and_ground_state": ["The learned potential PET-MAD, first guess at the structure, which DFT may not use (32 atoms): 32 s on 4 vCPUs (AMD EPYC).", "r²SCAN+rVV10 single point, 2 runs (32 atoms, spin-polarised): 9 s (32 k-points) and 12 s (36 k-points) on 16 vCPUs (AMD EPYC).", "r²SCAN+rVV10 relaxation, 5 runs (32 atoms): from 8 s (32 k-points, 2 steps) to 16 s (128 k-points, 2 steps) on 16 vCPUs (AMD EPYC), summing to 68 s.", "r²SCAN+rVV10 single point with band energies, 6 runs (32 atoms, 32 k-points): from 7 s (bands at 10 k-points) to 15 s (bands at 94 k-points) on 16 vCPUs (AMD EPYC), summing to 51 s.", "Together these used 39 vCPU-minutes."]}}